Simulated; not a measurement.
{"material": "A free film of non-polar orthorhombic (Pbcn) HfO2 with (111) faces, 8 layers of cations thick, at its crystal's own lattice, bare", "series": ["A free film of HfO2 with faces that come from the fluorite cube's {111}, 8 layers of cations thick, at its crystal's own lattice, bare. What changes is the phase and its face.", "A free film of non-polar orthorhombic (Pbcn) HfO2 with (111) faces, at its crystal's own lattice, bare. What changes is the thickness.", "A free film of a compound in the phase non-polar orthorhombic (Pbcn) with (111) faces, 8 layers of cations thick, at its crystal's own lattice, bare. What changes is the compound."], "method": "Plane-wave PAW DFT in VASP 6.6.1, with static nuclei and a 600 eV cutoff, on a neutral periodic film of Hf32O64 with 14 Å of vacuum and a dipole correction. It was cut from the crystal's r²SCAN+rVV10 structure (indexed on a cell of 4.899, 5.708 and 5.204 Å at 90.0°, 90.0° and 90.0°), with a face of 7.148 × 7.523 Å at 116.5°. Energies are on a 1×2 k-mesh that is shifted off Γ. Levels are on a 2×2 one with Γ, which can miss a band's edge, and so are HSE06's energies, as differences from r²SCAN+rVV10's. One-shot HSE06 is HSE06's energy and levels on r²SCAN+rVV10's orbitals, without self-consistency. There is no vibrational energy, substrate or electrode. The learned potential PET-MAD, with an electrostatic term of ours, relaxed 272 arrangements of a face on 1 cut between the layers of cations, with the inside held, and then 22 whole films. It also relaxed 13 starts made from the forms that like films take at another thickness or strain, in a smaller cell or in a like compound. With steps from PET-MAD, r²SCAN+rVV10 relaxed 4 structures, and this is the lowest that keeps the phase. The others ended +0.02, +0.05 and -2.70 eV from it. No larger cell was searched, and no other phase unless this film or a like one fell into it. Every atom was free, with no symmetry. The other functionals' values are single points on that structure and on its crystal's. By our own marks, a film keeps its phase if at most a twentieth of its middle layers' bonds break, as few are new, and as vectors they lie within 0.35 Å of the crystal's on average. A bond that moves by over 1.2 Å counts as broken.", "known_errors": ["r²SCAN+rVV10's bare surface energies, as means over Wulff shapes, against 17 measured on oxides, nearly all by calorimetry on powders: 28% off on average (our mark is 25%), and 7 are too large in size; the changes between them are 79% off (mark 50%), and 37 of 49 go the right way. This missed our marks. The measurements disagree too: monoclinic ZrO2 has 3.45 J/m² by its heat of solution (Radha et al., 2009), and 1.93 by that of adsorbing water (Drazin and Castro, 2015).", "r²SCAN+rVV10's shifts of the outer atoms, against 18 from diffraction on TiO2, Al2O3, MgO and ZnO: 64% off on average (our mark is 40%), and 12 are too large in size; 16 of 18 have the right sign. This missed our marks.", "The crystals' ionisation energies in HSE06, one-shot or self-consistent, against 9 from photoemission on oxides and GaN: 7% off on average (our mark is 10%), and 3 are too large in size; the changes between them are 71% off (mark 50%), and 24 of 27 go the right way. This missed our marks.", "A search with twice the effort, from another seed, found a lower form, by over 0.02 J/m², in 0 of 40 bare films that keep their phase. The largest gain was 0.00 J/m², or 0% of their mean surface energy.", "The records give the forms so found, but a film with no such start may have missed as much.", "In PBEsol, Quantum ESPRESSO's energies for each area differ from VASP's by 1.1% on average, in 82 of our bare films.", "On average over the 348 of our bare HfO2 films that had both, one-shot HSE06 differs from self-consistent HSE06 by 0.3% in the energy for each area, +0.05 eV (+0.6%) in the ionisation energy and +0.13 eV (+2.5%) in the gap.", "Another code, our DFT code, with its own PAW files, puts the polar, antipolar and tetragonal crystals' r²SCAN+rVV10 energies over the monoclinic's within 2.1 meV per cation of VASP's, and within 3.5%."], "doubts": ["Some of these results are doubtful; see the notes after them."], "thickness_at_the_crystal's_density_nm": 2.42, "r²SCAN+rVV10_phase": "Of the 114 bonds that its middle has as cut, it has broken 0, and it has made 0 new. As vectors they lie 0.02 Å from the crystal's. The coordination there is 5.9. So it keeps its phase. It is only metastable, as another film that was found lies 2.70 eV a cell (84 meV per cation) lower in r²SCAN+rVV10, at the same lattice. Of the 114 bonds that that one's middle has as cut, it has broken 0, and it has made 18 new. As vectors they lie 0.53 Å from the crystal's. The coordination there is 6.7. So it has left its phase, as it was cut. Of the compound's crystals that we calculated, each turned and strained to fit, the nearest to its middle is monoclinic (P2₁/c), with the atoms a root-mean-square 0.03 Å off, and the next is polar orthorhombic (Pca2₁), at 0.44 Å.", "energies": {"about": "The film's energy over that of its crystal, for the area of its two faces, so it's their mean.", "surface_energy_J_per_m2": {"r²SCAN+rVV10": 1.707, "r²SCAN": 1.487, "PBEsol": 1.371, "LDA": 1.575, "one-shot HSE06": 1.352, "spread_as_percent_of_the_main_value": 21}, "the_compound's_usual_phase": "monoclinic (P2₁/c)", "the_film's_energy_over_that_phase's_crystal_meV_per_cation": {"r²SCAN+rVV10": 440.8, "r²SCAN": 371.8, "PBEsol": 390.5, "LDA": 480.4, "one-shot HSE06": 319.2}, "its_own_crystal's_part_of_that_meV_per_cation": {"r²SCAN+rVV10": 120.4, "r²SCAN": 92.7, "PBEsol": 133.1, "LDA": 184.9, "one-shot HSE06": 65.4}}, "r²SCAN+rVV10_stress": {"about": "The film's stress beyond its crystal's, as the mean of its two faces. It's positive where a face would shrink, and x is along the cell's first axis.", "surface_stress_N_per_m": {"xx": 1.8, "yy": 1.75, "xy": -0.55}}, "levels_eV": {"the_top's_vacuum_over_the_bottom's": {"r²SCAN+rVV10": 0.0, "r²SCAN": 0.0, "PBEsol": 0.0, "LDA": 0.0}, "about_the_edges": "Against the vacuum beside each face. The film's own edges are its last filled and first empty levels, wherever in the film they lie. The crystal's edges are those of the bulk, placed by the mean potential at the middle layers' cations, so they leave out surface states and confinement.", "the_film's_own_edges": {"r²SCAN+rVV10": {"top": {"ionisation_energy": 7.04, "electron_affinity": 2.52}, "bottom": {"ionisation_energy": 7.04, "electron_affinity": 2.52}, "gap": 4.52}, "one-shot HSE06": {"top": {"ionisation_energy": 7.79, "electron_affinity": 2.05}, "bottom": {"ionisation_energy": 7.79, "electron_affinity": 2.05}, "gap": 5.74}}, "the_crystal's_edges": {"r²SCAN+rVV10": {"top": {"ionisation_energy": 7.89, "electron_affinity": 2.5}, "bottom": {"ionisation_energy": 7.89, "electron_affinity": 2.5}, "gap": 5.39}, "one-shot HSE06": {"top": {"ionisation_energy": 8.62, "electron_affinity": 2.03}, "bottom": {"ionisation_energy": 8.62, "electron_affinity": 2.03}, "gap": 6.59}}}, "r²SCAN+rVV10_structure": {"about": "Coordinations are Hoppe's effective ones, with their weighted bond lengths. An anion's charge is Bader's, with its hydrogens'. A face's anions are those down to 1.2 Å under its outer layer of cations.", "space_group_within_0.05_A": "P-1", "its_cut_leaves_two_like_faces": true, "the_crystal": {"coordination": 5.9, "bond_A": 2.081, "bader_charge_e": 2.67, "anions": ["8 O on 3 cations at 2.09 Å, -1.33 e"]}, "layers_of_cations_from_the_top": {"coordination": [4.9, 5.9, 5.9, 5.9, 5.9, 5.9, 5.9, 4.9], "bond_A": [2.046, 2.08, 2.08, 2.082, 2.081, 2.08, 2.08, 2.046], "bader_charge_e": [2.61, 2.67, 2.67, 2.67, 2.67, 2.67, 2.67, 2.61]}, "spacings_between_them_A": [3.019, 3.032, 3.026, 3.027, 3.026, 3.031, 3.019], "their_changes_from_the_crystal's_percent": [-0.2, 0.2, 0.0, 0.1, 0.0, 0.2, -0.2], "each_face's_anions_and_any_foreign_ones_inside": {"top": ["3 O on 2 cations at 1.98 Å, -1.26 e", "4 O on 3 cations at 2.12 Å, -1.35 e"], "bottom": ["3 O on 2 cations at 1.98 Å, -1.26 e", "4 O on 3 cations at 2.12 Å, -1.35 e"]}, "cell_A": [[7.148, 0.0, 0.0], [-3.358, 6.731, 0.0], [0.0, 0.0, 37.5]], "fractional_positions": {"O": "0.4479 0.2553 0.8132; 0.0689 0.2887 0.8057; 0.9010 0.5926 0.8037; 0.4789 0.6591 0.7910; 0.2898 0.8833 0.7831; 0.8731 0.9404 0.7638; 0.7070 0.2474 0.7582; 0.3291 0.2860 0.7479; 0.1098 0.5396 0.7344; 0.7277 0.5713 0.7271; 0.5465 0.8743 0.7225; 0.1395 0.9332 0.7056; 0.9526 0.1680 0.6985; 0.5386 0.2237 0.6817; 0.3679 0.5319 0.6770; 0.9839 0.5598 0.6689; 0.7688 0.8228 0.6548; 0.3872 0.8517 0.6452; 0.2153 0.1575 0.6405; 0.8011 0.2140 0.6244; 0.6183 0.4491 0.6173; 0.2044 0.5062 0.6012; 0.0294 0.8106 0.5967; 0.6488 0.8412 0.5881; 0.4328 0.1027 0.5732; 0.0502 0.1323 0.5650; 0.8782 0.4383 0.5601; 0.4637 0.4951 0.5439; 0.2798 0.7299 0.5368; 0.8653 0.7865 0.5205; 0.6930 0.0925 0.5159; 0.3101 0.1221 0.5075; 0.0955 0.3839 0.4925; 0.7126 0.4135 0.4840; 0.5403 0.7196 0.4795; 0.1258 0.7761 0.4631; 0.9420 0.0109 0.4560; 0.5274 0.0676 0.4399; 0.3554 0.3737 0.4350; 0.9728 0.4032 0.4268; 0.7568 0.6647 0.4118; 0.3760 0.6953 0.4032; 0.2013 0.9998 0.3988; 0.7873 0.0568 0.3827; 0.6044 0.2919 0.3755; 0.1902 0.3484 0.3595; 0.0185 0.6543 0.3548; 0.6368 0.6832 0.3452; 0.4217 0.9461 0.3311; 0.0377 0.9740 0.3230; 0.8670 0.2824 0.3183; 0.4530 0.3380 0.3015; 0.2661 0.5727 0.2944; 0.8591 0.6317 0.2775; 0.6779 0.9347 0.2729; 0.2958 0.9664 0.2656; 0.0765 0.2199 0.2521; 0.6985 0.2586 0.2418; 0.5325 0.5656 0.2362; 0.1158 0.6227 0.2169; 0.9266 0.8468 0.2090; 0.5046 0.9133 0.1963; 0.3365 0.2171 0.1943; 0.9576 0.2508 0.1868", "Hf": "0.1795 0.1058 0.7873; 0.1452 0.5594 0.7872; 0.6233 0.4743 0.7815; 0.5970 0.9589 0.7735; 0.8252 0.8500 0.7091; 0.8142 0.3514 0.7084; 0.2695 0.2508 0.6952; 0.2660 0.7451 0.6948; 0.4840 0.1333 0.6267; 0.4857 0.6334 0.6267; 0.9336 0.0285 0.6157; 0.9361 0.5296 0.6151; 0.1452 0.9136 0.5462; 0.1458 0.4126 0.5461; 0.5976 0.3113 0.5346; 0.5973 0.8115 0.5346; 0.8083 0.6945 0.4654; 0.8080 0.1946 0.4654; 0.2599 0.0934 0.4539; 0.2603 0.5923 0.4538; 0.4695 0.9763 0.3848; 0.4719 0.4774 0.3843; 0.9199 0.8725 0.3733; 0.9215 0.3726 0.3733; 0.1396 0.7607 0.3051; 0.1361 0.2551 0.3047; 0.5914 0.1546 0.2916; 0.5804 0.6560 0.2908; 0.8086 0.5470 0.2265; 0.7823 0.0317 0.2184; 0.2603 0.9465 0.2127; 0.2262 0.4002 0.2126"}}, "notes_on_the_results": {"doubts": ["Any faces with which it leaves its phase are passed over, so its faces needn't be those that it has at other thicknesses.", "No barrier towards the lower film was calculated, so this one may only rest on a shoulder on the way there."]}, "run_times": ["a crystal's r²SCAN+rVV10 relaxation in VASP, with steps from PET-MAD, 3 runs (12 to 24 atoms): 415 to 482 s each on 16 vCPUs (AMD EPYC).", "a search of the faces with the learned potential PET-MAD, 2 runs (96 atoms): 139 to 255 s each on 16 vCPUs (Intel Xeon).", "a film's r²SCAN+rVV10 relaxation in VASP, with steps from PET-MAD, 4 runs (96 atoms): 972 to 1,734 s each on 32 vCPUs (AMD EPYC, Intel Xeon).", "relaxations with the learned potential PET-MAD, 2 runs (96 atoms): 66 to 101 s each on 8 vCPUs (AMD EPYC).", "a film's single points in VASP, in r²SCAN+rVV10, r²SCAN, PBEsol and the LDA, with Bader's charges by critic2 (96 atoms): 1,790 s on 32 vCPUs (AMD EPYC).", "a film's one-shot HSE06 single point in VASP, after one in r²SCAN+rVV10 (96 atoms): 3,039 s on 32 vCPUs (AMD EPYC).", "a crystal's single points in VASP, in r²SCAN+rVV10, r²SCAN, PBEsol and the LDA, with Bader's charges by critic2 (12 atoms): 211 s on 8 vCPUs (AMD EPYC).", "a crystal's one-shot HSE06 single point in VASP, after one in r²SCAN+rVV10, 3 runs (12 atoms): 135 to 242 s each on 8 vCPUs (AMD EPYC).", "a crystal's single points in VASP, in r²SCAN+rVV10, r²SCAN, PBEsol and the LDA, with Bader's charges by critic2, 2 runs (12 atoms): 176 to 228 s each on 16 vCPUs (AMD EPYC).", "a crystal's r²SCAN+rVV10 relaxation in VASP, with steps from PET-MAD, 6 runs (12 atoms): 264 to 519 s each on 8 vCPUs (AMD EPYC)."]}